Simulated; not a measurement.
{"formula": "Ta3NbC4", "space_group": "Cmmm", "property": "optical response and colour of a metal", "method": {"name": "r²SCAN", "program": "dft", "known_error": "In our tests on 21 metals, its reflectance near 633 nm missed the measured one by 4 percentage points in the median, but by 19 to 28 in copper, TiN and AuAl₂, and in an earlier test by 38 in VN."}, "notes": ["The spectrum is that of independent particles, without local fields or spin–orbit coupling. The free electrons' damping isn't calculated, but taken as 0.1 eV. The transitions between bands are smeared by 0.1 eV, and their lifetimes, which would smooth peaks and dips, are left out.", "A reflectance is a flat surface's at normal incidence, and the colour is that of its mirror reflection in daylight. They and ε are means over polarisations. The film is free-standing and has that mean ε, and the sunlight is AM1.5G. The sphere is far smaller than the wavelength, and a value for a range is a mean over photon energy. The dip is the lowest clear local minimum from 390 to 750 nm, and its place is only rough.", "The lowest plasmon is taken as the first energy at which ε₁ rises through zero with an ε₂ under 2, or under 5 if that zero is sharp. The strongest peak of energy loss can lie far higher. Over 8 eV ε₁ often grazes zero, so the plasmon can be many eV wide, and another zero could have counted. Its energy hasn't been tested against measurement."], "values": {"unscreened_plasma_energy_of_free_electrons_eV": 7.43, "least_unscreened_plasma_energy_over_polarisations_eV": 7.18, "polarisation_of_plasmon_and_onset": "none, as they are those of the mean ε", "lowest_plasmon_eV": 18.27, "interband_onset_eV": null, "reflectance_percent": {"450 nm": 30, "550 nm": 53, "633 nm": 64, "650 nm": 66}, "permittivity_at_633_nm": {"ε1": -8.2, "ε2": 9.3}, "dip_in_reflectance": {"wavelength_nm": 420, "reflectance_percent": 29}, "interband_ε2": {"0.5 eV": 36, "0.75 eV": 19, "1 eV": 14, "1.25 eV": 11, "1.5 eV": 9.8, "2 eV": 8.3, "3 eV": 6.4, "5 eV": 14}, "plasmonic_quality_−ε1/ε2_at_633_nm": 0.88, "colour_CIELAB": {"L*": 78, "a*": 2, "b*": 25, "C*": 25}, "sunlight_absorbed_by_an_opaque_piece_percent": 32, "daylight_through_a_10_nm_film_percent": 46, "width_of_hyperbolic_range_eV": 0.0, "absorption_of_a_small_sphere_in_water_um2_per_um3": {"400 to 700 nm": 27, "700 to 1350 nm": 4.0}, "mean_interband_ε2_from_800_to_2500_nm": 17}, "structure": {"cell": {"a": 6.315, "b": 8.939, "c": 3.159}, "sites": [["Ta", "2a", 0, 0, 0], ["Ta", "4f", 0.25, 0.25, 0.5], ["Nb", "2b", 0.5, 0, 0], ["C", "4h", 0.2469, 0, 0.5], ["C", "4i", 0, 0.2483, 0]], "relaxed_in": "r²SCAN", "starting_structure": "a calculated one from the Alexandria database"}, "ground_state": {"method": "r²SCAN", "program": "dft", "energy_above_hull_meV_per_atom": 9, "magnetic_order": "none"}, "notes_on_the_results": {"notes": ["The DFT code found the electrons' ground state again for the spectrum, with its own PAW datasets, at the structure that an earlier build had relaxed. The spectrum's ε₁ includes, at each photon energy, the part from the empty bands above those that are summed, and from the atoms' cores where their datasets allow that.", "The free electrons' plasma energy is 7.43 eV (7.2 along a, 7.5 along b and 7.6 along c). The mean ε₁ first rises through zero at 2.60 eV, but with an ε₂ of 6.3 that is too damped to count as a plasmon. The lowest zero that is sharp, or has little loss, is the plasmon at 18.27 eV.", "Up to 8 eV, the mean ε₂ of the transitions between bands has a local peak of 17 at 4.7 eV. It is already over 1 at 0.3 eV, the lowest energy that is looked at, so no onset is given. A clear window, in which it stays under 1 just above the plasmon, is looked for only where the plasmon lies under 5 eV.", "Between 0.5 and 5 eV, a small sphere of it in water absorbs with its most prominent peak at 2.44 eV, where its cross-section for each volume is 37 μm² per μm³ and ε is −1.9 + 6.5i. The sphere's plasmon needs ε₁ near −3.5 and a small ε₂."]}, "run_times": {"this_property": ["r²SCAN single point with independent-particle optics (8 atoms, 672 k-points, 52 empty bands, k·p interpolation between 336 of the k-points): 22 s on 16 vCPUs (Intel Xeon)."]}}